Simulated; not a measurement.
{"formula": "LaCoIr", "space_group": "C2/m", "property": "plasma frequency and Fermi velocity", "method": {"name": "r²SCAN", "program": "The DFT code and BoltzTraP2 26.3.1", "known_error": "In our tests on 28 metals, its plasma frequencies missed the measured ones by 13% in the median and were mostly too high, most of all in the magnets Fe and FeSn, at 1.7 and 2.6 times the measured."}, "notes": ["BoltzTraP2 interpolated the bands from 694 irreducible k-points. The sums over the Fermi surface are at 300 K, without spin–orbit coupling. The plasma frequency is Drude's, unscreened. All electrons are taken to have one mean free path λ, which isn't calculated. Correlations that make electrons heavier are left out.", "These are the figures of the magnetic order that is given, and can change much with that order.", "The remaining notes are on the crystal's structure and ground state.", "r²SCAN puts the magnetic metals Cr, Fe and Co too low in energy beside many of their compounds, so one that has been made can seem unstable, most of all where that element is among its competing phases.", "r²SCAN can give a metal moments that are too large, or that the real one lacks, and can choose the wrong order."], "caution": "The crystal's structure or ground state is in some doubt; see the notes after the results.", "structure": {"cell": {"a": 9.134, "b": 5.057, "c": 5.637, "beta": 123.44}, "sites": [["La", "4i", 0.3783, 0, 0.6369], ["Co", "4e", 0.25, 0.25, 0], ["Ir", "2a", 0, 0, 0], ["Ir", "2c", 0, 0, 0.5]], "relaxed_in": "r²SCAN", "starting_structure": "a calculated one from the Alexandria database"}, "values": {"plasma_frequency_eV": 2.13, "rms_fermi_velocity_1e5_m_per_s": 2.57, "resistivity_times_mean_free_path_1e-16_ohm_m2": 30.3, "lowest_plasma_frequency_eV": 1.88, "highest_plasma_frequency_eV": 2.31, "resistivity_times_mean_free_path_along_best_axis_1e-16_ohm_m2": 26.1, "resistivity_times_mean_free_path_along_worst_axis_1e-16_ohm_m2": 35.7}, "ground_state": {"method": "r²SCAN", "program": "dft", "energy_above_hull_meV_per_atom": 109, "magnetic_order": "antiferromagnetic"}, "notes_on_the_results": {"notes": ["The plasma frequency is 2.31 eV along b, 2.19 at 19° from a and 1.88 at 19° from the normal to the ab plane, with a root mean square of 2.13. On their own k-mesh, these sums have 0.48 states per eV and atom at the Fermi level.", "The resistivity times λ is 26.1 × 10⁻¹⁶ Ω m² along b, 30.6 at 5° from [10−1] and 35.7 at 26° from [101], with a harmonic mean of 30.3.", "The remaining notes are on the crystal's structure and ground state.", "The crystal's relaxation began in space group Imma with 6 atoms in the primitive cell, and didn't keep that symmetry.", "Against the structure on which the magnetic orders were first compared, the lowest one's relaxation strains the crystal by up to 5.2% and shifts atoms by up to 0.05 Å."]}, "run_times": {"this_property": ["r²SCAN single point with band energies, 6 runs (12 atoms, 500 k-points, spin-polarised): from 44 s (bands at 95 k-points) to 78 s (bands at 320 k-points) on 16 vCPUs (AMD EPYC), summing to 5.9 min.", "BoltzTraP2, band interpolation and Boltzmann transport, 3 runs (12 atoms): from 4 s (16 bands, 95 irreducible k-points) to 5 s (18 bands, 694 irreducible k-points) on 4 vCPUs (AMD EPYC), summing to 13 s.", "Together these used 95 vCPU-minutes."]}}